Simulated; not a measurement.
{"formula": "Cs4NaNp3O12", "space_group": "Immm", "property": "magnetic ground state among collinear orders", "method": {"name": "r²SCAN", "program": "dft", "known_error": "On compounds of Ce, Yb and the actinides in our tests, it told rightly whether a magnet has a net moment or is an antiferromagnet in 29 of 41, and gave moments to 30 of 43 that have no magnetic order."}, "notes": ["The moments are spins alone, and a site's is that within a sphere whose radius is about 0.4 of its atom's shortest bond.", "A label such as Np1 counts that element's sites, in the structure's order.", "The values with spin–orbit coupling rest on a further run, with no atom moved and the spins started along c. All the others leave it out. A small change in an actinide's spin doesn't show that the coupling matters little.", "A partly filled 5f shell has several states in r²SCAN, and a calculation can end in one that is up to 0.1 eV per atom above the lowest, with another gap and another ranking of the magnetic orders. An order of the 5f electrons can distort a crystal far more here than it really does: in our tests it strained a cubic one by 3.5%.", "The moments on neptunium are the spins alone, without the orbital moment, which opposes the spin and is usually as large or larger. The real moments on neptunium, and their order, may be quite different, or they may vanish.", "r²SCAN puts the filled 5f levels of neptunium too high and the empty ones too low, so the real gap may be much wider than r²SCAN's, as it was by 1.5 to 2 eV in our tests of three dioxides.", "The ground state's two gaps alone don't show whether spin–orbit coupling has inverted the bands.", "With spin–orbit coupling a gap in r²SCAN is usually too narrow, unless the bands are inverted, so it needn't be nearer the real one than the gap without."], "caution": "Some of these results are doubtful; see the notes after them.", "values": {"magnetic_order": "ferrimagnetic", "kind_of_order_is_decided_in_this_method": true, "net_moment_μB_per_formula_unit": 0.0, "site_moments_μB": {"Np1": 0.9, "Np2": -0.9, "O4": -0.03, "O2": 0.04, "O1": -0.04, "O5": 0.04}, "with_spin_orbit": {"sizes_of_spin_moments_μB": {"Np": {"from": 0.0, "to": 0.85}}}, "without_it_on_the_same_k_points": {"sizes_of_spin_moments_μB": {"Np": {"from": 0.0, "to": 0.9}}}, "list_of_orders": [{"order": "spins opposed in all of the Np1–Np2 pairs at 4.43 Å and none at 6.28 Å", "energy_meV_per_magnetic_atom": -5.3}, {"order": "the ground state's order (spins opposed in all of the Np1–Np2 pairs at 4.43 Å and all at 6.28 Å)", "energy_meV_per_magnetic_atom": -5.2}, {"order": "spins opposed in none of the Np1–Np2 pairs at 4.43 Å and all at 6.28 Å", "energy_meV_per_magnetic_atom": -0.2}, {"order": "parallel spins", "energy_meV_per_magnetic_atom": 0}]}, "structure": {"cell": {"a": 8.819, "b": 8.861, "c": 8.952}, "sites": [["Cs", "8k", 0.25, 0.25, 0.25], ["Na", "2a", 0, 0, 0], ["Np", "2b", 0, 0.5, 0.5], ["Np", "2c", 0.5, 0.5, 0], ["Np", "2d", 0.5, 0, 0.5], ["O", "4e", 0.2881, 0, 0], ["O", "4f", 0.2577, 0.5, 0], ["O", "4g", 0, 0.2896, 0], ["O", "4h", 0, 0.2662, 0.5], ["O", "4i", 0, 0, 0.2919], ["O", "4j", 0.5, 0, 0.2755]], "relaxed_in": "r²SCAN", "starting_structure": "a calculated one from the Alexandria database"}, "ground_state": {"method": "r²SCAN", "program": "dft", "energy_above_hull_meV_per_atom": 11}, "notes_on_the_results": {"notes": ["By their coarse meshes of k-points, the list's energies can be several meV off.", "The crystal's relaxation began in space group Im-3m with 20 atoms in the primitive cell, and didn't keep that symmetry.", "Its opposed Np moments are equal, as in an antiferromagnet, and it counts as ferrimagnetic only because no symmetry relates their sites. Spins are opposed in all of the Np1–Np2 pairs at 4.43 Å and in all at 6.28 Å. The pairs that O bridges at over 140° are Np–O–Np at 4.43 Å (180°), all opposed.", "This is the lowest state found from 19 collinear starts. The list's distances and energies, per magnetic atom, are from rougher runs with fewer k-points, on one structure close to the final one. With the two compared states relaxed and with the full k-points, this state lies 33 meV per magnetic atom below parallel spins. The atoms that count as magnetic here are 2/3 of the Np.", "The starting structure's symmetry leaves electrons in a partly filled degenerate level, so strains that split it were tried too, and led to this state. Parallel spins weren't found with it split alike, so the difference between the two isn't a coupling of spins alone.", "Spin–orbit coupling, which the search of orders leaves out, splits an f shell's levels by itself, so the real crystal may gain nothing by distorting."]}}